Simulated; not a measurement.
{"formula": "CuIn2PS2", "space_group": "I-4m2", "property": "orbital make-up of the electronic states", "method": {"name": "r²SCAN, with Löwdin's projections of the states", "program": "our DFT code", "known_error": "In our tests on 61 crystals, our DFT code and VASP agreed within 0.05 eV on a centre and 1 point on a share nine times in ten, but another choice of orbitals often changes a share by 10 to 60% of itself, and typically moves a centre by 0.1 eV, or by 0.3 for an early metal's d and 0.7 for a metal's p."}, "notes": ["Our DFT code projects the states on free atoms' orbitals, made orthogonal by Löwdin's method, and our own script averages over energy, so counts and shares are approximate.", "A shell's centre is the mean energy of the middle 80% of its filled states, over all its element's atoms, and its marks are the means around their 10% and 90% points. Its count includes its share of the bonds, so a formally empty shell has one too.", "The shares of the highest filled and the lowest empty state are means over any states that are degenerate with them. Those within 0.3 eV can differ, since a flatter band nearby can outweigh that state.", "The rest of the states lies in shells that aren't named, such as most elements' outer s, or in no orbital, as between the atoms. Most metals' empty p shells aren't projected on, so their neighbours' counts and shares take in part of that weight.", "These states are calculated without spin–orbit coupling, which would split In 5p.", "The remaining notes are on the crystal's structure and ground state.", "r²SCAN puts Cu's and Ag's filled d levels too high, so such a compound's gap is typically 0.6 to 1.1 eV too narrow, and can close."], "structure": {"cell": {"a": 4.04, "c": 16.703}, "sites": [["Cu", "2a", 0, 0, 0], ["In", "4e", 0, 0, 0.3409], ["P", "2c", 0, 0.5, 0.25], ["S", "4f", 0, 0.5, 0.5699]], "relaxed_in": "r²SCAN", "starting_structure": "a calculated one, made by putting other elements into a structure from the Materials Project or the Crystallography Open Database and relaxing it with the learned potential PET-OMat"}, "values": {"filled_shells": {"Cu 3d": {"electrons_per_atom": 9.8, "centre_eV": -1.56, "lower_mark_eV": -3.7, "upper_mark_eV": -0.6}, "In 5s": {"electrons_per_atom": 1.0, "centre_eV": -6.91, "lower_mark_eV": -12.6, "upper_mark_eV": -3.7}, "In 5p": {"electrons_per_atom": 1.6, "centre_eV": null, "lower_mark_eV": null, "upper_mark_eV": -2.0}, "P 3p": {"electrons_per_atom": 3.9, "centre_eV": -3.4, "lower_mark_eV": -6.5, "upper_mark_eV": -1.6}, "S 3p": {"electrons_per_atom": 4.7, "centre_eV": -3.96, "lower_mark_eV": -6.0, "upper_mark_eV": -1.3}}, "shares_within_0.3_eV_of_the_valence_band_top_percent": {"Cu 3d": 53, "S 3p": 32, "P 3p": 8, "In 5p": 2, "In 5s": 1, "the rest": 4}, "shares_within_0.3_eV_of_the_conduction_band_bottom_percent": {"In 5s": 38, "S 3p": 16, "Cu 3d": 6, "In 5p": 6, "P 3p": 3, "the rest": 30}, "shares_of_the_highest_filled_state_percent": {"Cu 3d": 50, "S 3p": 35, "P 3p": 10, "the rest": 4}, "shares_of_the_lowest_empty_state_percent": {"In 5s": 46, "S 3p": 8, "In 5p": 5, "Cu 3d": 2, "the rest": 39}}, "ground_state": {"method": "r²SCAN", "program": "our DFT code", "energy_above_hull_meV_per_atom": 16, "magnetic_order": "none"}, "notes_on_the_results": {"notes": ["Part of In 5p lies far down, among the s bands, which pull its lower mark down to −13.1 eV, and can pull its centre too, which comes out at −5.78 eV, so neither is given as a value.", "Energies are from the valence-band top, and states are counted down to −12 eV, or −17 for In 5s, In 5p, P 3p and S 3p. A shell may have gaps between its marks, so its centre is a mean and needn't be a level. Weight in a distant band can pull a mark far out, and the centre too."]}, "run_times": {"this_property": ["Our DFT code, r²SCAN single point with density of states (6 atoms, 8×8×8 k-mesh, 14×14×14 k-mesh for the density of states): 20 s on 16 vCPUs (AMD EPYC)."]}}